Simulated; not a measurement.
{"formula": "C10H16N2O8", "space_group": "P-1", "property": "band gap", "method": {"name": "HSE06, without phonons or spin–orbit coupling, but for the values that name the coupling", "program": "dft", "known_error": "In our tests on crystals of molecules or rare-gas atoms, HSE06's gap was 2 to 4.6 eV narrower than our G₀W₀'s and 3.8 narrower than one measured band gap, though 0.3 above one edge of absorption."}, "notes": ["Coordinates of k are in the reciprocal axes of the conventional cell."], "structure": {"cell": {"a": 5.734, "b": 6.216, "c": 8.76, "alpha": 91.97, "beta": 96.36, "gamma": 105.37}, "sites": [["C", "2i", 0.0323, 0.2576, 0.3248], ["C", "2i", 0.1521, 0.2966, 0.7012], ["C", "2i", 0.2585, 0.2609, 0.4256], ["C", "2i", 0.3082, 0.2754, 0.5793], ["C", "2i", 0.4184, 0.9796, 0.0634], ["H", "2i", 0.1414, 0.7658, 0.4953], ["H", "2i", 0.196, 0.7105, 0.1557], ["H", "2i", 0.2018, 0.6731, 0.9651], ["H", "2i", 0.2725, 0.0618, 0.0447], ["H", "2i", 0.4067, 0.2573, 0.3594], ["H", "2i", 0.4432, 0.6574, 0.0935], ["H", "2i", 0.4942, 0.2821, 0.6249], ["H", "2i", 0.4758, 0.9593, 0.8249], ["O", "2i", 0.0395, 0.2712, 0.1858], ["O", "2i", 0.0792, 0.7488, 0.3343], ["O", "2i", 0.1719, 0.7618, 0.6156], ["O", "2i", 0.2549, 0.3575, 0.8346], ["N", "2i", 0.3067, 0.7362, 0.0682]], "relaxed_in": "r²SCAN+rVV10", "starting_structure": "a measured one from the Crystallography Open Database"}, "values": {"band_gap_eV": 4.43, "gap_type": "direct", "valence_top_at": "zone-boundary point k = (0.5, 0, −0.5)", "conduction_bottom_at": "zone-boundary point k = (0.5, 0, −0.5)", "least_direct_gap_eV": 4.43, "band_gap_with_spin_orbit_eV": 4.43}, "ground_state": {"method": "r²SCAN+rVV10", "program": "dft", "energy_above_hull_meV_per_atom": 161, "band_gap_eV": 3.26, "magnetic_order": "none"}, "notes_on_the_results": {"notes": ["The conduction bands are as low at the zone-boundary point k = (0.5, 0, 0), to within 0.01 eV.", "Spin–orbit coupling doesn't change the gap in r²SCAN on this structure, and so is taken not to change HSE06's.", "The remaining notes are on the crystal's structure and ground state.", "Its volume ends 5% smaller than in the measured structure from which it began. The calculation leaves out thermal and zero-point expansion."]}, "run_times": {"this_property": ["HSE06 single point with band energies (36 atoms, 18 k-points, bands at 7 k-points): 15 s on 16 vCPUs (AMD EPYC).", "r²SCAN single point, 2 runs (36 atoms): 9 s (140 k-points) and 22 s (40 k-points) on 16 vCPUs.", "r²SCAN single point with band energies, 3 runs (36 atoms, 40 k-points): from 8 s (bands at 74 k-points) to 14 s (bands at 146 k-points) on 16 vCPUs (AMD EPYC), summing to 30 s.", "r²SCAN+SOC single point with band energies (36 atoms, 40 k-points, with a search for the band edges over many further k-points): 13 s on 16 vCPUs (AMD EPYC).", "Together these used 24 vCPU-minutes.", "Of these, the runs added for a study of the band edges with spin–orbit coupling (methods run: r²SCAN, r²SCAN+SOC) used 20 vCPU-minutes.", "A calculation may also rest on runs that weren't added for it."]}}